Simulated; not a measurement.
{"material": "Pt(001) on CaF₂(111) (fluorite structure)", "family": "metal films on oxides and halides", "design": {"metal": "Pt(001)", "substrate": "CaF2(111)"}, "interface": "Pt(001) on CaF₂(111) (fluorite structure)", "metal_structure": "fcc", "model": "A clean film on a clean face, at 0 K. It is strained to a common cell with at least six of its atoms to a layer, and never to a smaller one or a multiple of that, even where the two lattices match, so it usually meets the face at many different sites. The work of adhesion is the work to part them, or twice the metal's surface energy if that is less. The contact angle follows from it by the Young–Dupré equation.", "method": "r²SCAN+rVV10 with PAW at 450 eV, in the DFT code. The learned potential PET-MAD searched for the face's reconstruction and the film's placing, and DFT relaxed the lowest that it found, with the ceramic's lower half held and the film's outer layers rigid. There is no dipole correction. Each material's crystal and surface energy, and an insulator's band edges, were calculated once beforehand, and aren't among this design's timed runs.", "check_against_measurements": {"summary": "The work of adhesion was compared with published wetting, mostly read at second hand (Harding 1970, Ogino 1973, Li 1992, Gladkikh 2015, and others). Nearly all is of liquid drops, whose works were divided by 0.78, the median ratio of the liquids' measured tensions to the calculated surface energies. On 46 pairs, changes were 0.73 J/m² off, against 0.84 for predicting none, but changes of substrate alone were no better than predicting none, and Fe, Co and Ni on silica came out about 1 J/m² too low. So the least change is supported only for a change of metal. A single contact angle, fitted to all pairs, does better, at 0.60. Pairs that reacted in the laboratory were left out, though some are allowed here, such as Ti on MgO. The angle was not scored, and the height and the barrier are unchecked. Three pairs that were found later, on Y₂O₃ and BaTiO₃, were missed by 0.4 to 0.6 J/m², and leave those figures nearly as they are. Only 16 of the listed crystals were compared, so the rest are unchecked, as are films of Sb, Bi and compounds.", "properties": {"work of adhesion": {"bar": "missed, with an error in a change of 0.73 J/m² where at most 0.45 was allowed, and 73% of signs right where 80% were needed", "least_change_taken_as_resolved": "0.8 J/m²"}}, "failed": {"a work of adhesion's change between two substrates": "an error in a change of 0.68 J/m², against a bar of 0.45 and 0.60 for predicting no change"}}, "known_limit": "The work to part is the strained film's, while the metal's surface energy is the unstrained one. The contact angle, the cap on the work of adhesion and any interface energy therefore mix the two, and may be biased where the strain changes the film's area by over 5%, as it does in this cell. The size of that bias wasn't calculated.", "work_of_adhesion_J_per_m2": 0.52, "work_to_part_J_per_m2": 0.52, "work_to_part_before_sides_relax_J_per_m2": 0.55, "work_to_part_by_PET_MAD_J_per_m2": 0.24, "given_back_as_sides_relax_J_per_m2": {"film": 0.02, "ceramic": 0.01}, "contact_angle_degrees": 142, "metal_surface_energy_J_per_m2": 2.5, "ceramic_surface_energy_mean_of_both_faces_J_per_m2": 0.6, "first_layer_above_highest_ceramic_atom_angstrom": 2.43, "first_layer_to_nearest_ceramic_atom": {"Pt–F": {"least_angstrom": 2.44, "mean_angstrom": 2.87, "film_atoms": 15, "film_atoms_near_the_least": 4, "near_means_within_angstrom": 0.35}, "Pt–Ca": {"least_angstrom": 3.31, "mean_angstrom": 3.55, "film_atoms": 15, "film_atoms_near_the_least": 11, "near_means_within_angstrom": 0.35}}, "in_the_top_angstrom_of_a_cell_of_the_bare_face": "1 F and 1 Ca", "area_angstrom2": 127.0, "film_principal_strains": [0.0687, 0.0283], "angle_as_laid_between_film_shortest_in_plane_bond_and_face_shortest_repeat_degrees": 4.3, "k_mesh": [4, 2, 1], "electron_barrier_with_HSE06_edges_eV": 4.79, "ceramic_HSE06_gap_on_its_mesh_eV": 9.53, "barrier_range_over_the_middle_atoms_eV": 0.15, "barrier_definition": "The bulk's HSE06 conduction edge, lined up on the electrostatic potential at the slab's middle atoms, less the slab's r²SCAN+rVV10 Fermi level. The range is the span of those atoms' line-ups. That span is between single sites of a thin, relaxed slab, and isn't the mean's error. In 173 test designs the innermost atoms alone moved the mean by at most about 0.25 eV.", "bulk_HSE06_and_r2SCAN_edges_seconds_on_16_CPUs": 4, "structure_relaxed_by_PET_MAD": {"cell_angstrom": [[5.745, 3.317, 0.0], [-9.574, 16.584, 0.0], [0.0, 0.0, 26.951]], "elements": ["F", "F", "F", "F", "F", "F", "F", "F", "F", "F", "Ca", "Ca", "Ca", "Ca", "Ca", "Ca", "Ca", "Ca", "Ca", "Ca", "F", "F", "F", "F", "F", "F", "F", "F", "F", "F", "F", "F", "F", "F", "F", "F", "F", "F", "F", "F", "Ca", "Ca", "Ca", "Ca", "Ca", "Ca", "Ca", "Ca", "Ca", "Ca", "F", "F", "F", "F", "F", "F", "F", "F", "F", "F", "F", "F", "F", "F", "F", "F", "F", "F", "F", "F", "Ca", "Ca", "Ca", "Ca", "Ca", "Ca", "Ca", "Ca", "Ca", "Ca", "F", "F", "F", "F", "F", "F", "F", "F", "F", "F", "Pt", "Pt", "Pt", "Pt", "Pt", "Pt", "Pt", "Pt", "Pt", "Pt", "Pt", "Pt", "Pt", "Pt", "Pt", "Pt", "Pt", "Pt", "Pt", "Pt", "Pt", "Pt", "Pt", "Pt", "Pt", "Pt", "Pt", "Pt", "Pt", "Pt", "Pt", "Pt", "Pt", "Pt", "Pt", "Pt", "Pt", "Pt", "Pt", "Pt", "Pt", "Pt", "Pt", "Pt", "Pt", "Pt", "Pt", "Pt", "Pt", "Pt", "Pt", "Pt", "Pt", "Pt", "Pt", "Pt", "Pt", "Pt", "Pt", "Pt"], "positions_angstrom": [[-3.825, 15.478, 5.5], [-7.655, 15.478, 5.5], [-1.91, 12.162, 5.5], [-5.74, 12.162, 5.5], [0.004, 8.845, 5.5], [-3.825, 8.845, 5.5], [1.919, 5.528, 5.5], [-1.91, 5.528, 5.5], [-5.74, 18.795, 5.5], [0.004, 2.212, 5.5], [-5.743, 14.371, 6.313], [-3.828, 17.687, 6.313], [-3.828, 11.054, 6.313], [-1.914, 14.371, 6.313], [-1.914, 7.737, 6.313], [0.001, 11.054, 6.313], [0.001, 4.42, 6.313], [1.916, 7.737, 6.313], [-7.658, 17.687, 6.313], [3.831, 4.42, 6.313], [-7.657, 13.266, 7.116], [-5.742, 16.583, 7.116], [-5.742, 9.95, 7.116], [-3.827, 13.266, 7.116], [-3.827, 6.633, 7.116], [-1.912, 9.95, 7.116], [-1.912, 3.316, 7.116], [0.002, 6.633, 7.116], [-9.572, 16.583, 7.116], [1.917, 3.316, 7.116], [-5.744, 14.372, 8.659], [-3.829, 17.689, 8.659], [-3.829, 11.056, 8.659], [-1.914, 14.372, 8.659], [-1.914, 7.739, 8.659], [0.001, 11.056, 8.659], [0.001, 4.422, 8.659], [1.916, 7.739, 8.659], [-7.659, 17.689, 8.659], [3.83, 4.422, 8.659], [-7.66, 13.267, 9.454], [-5.745, 16.584, 9.454], [-5.745, 9.95, 9.454], [-3.83, 13.267, 9.454], [-3.83, 6.633, 9.454], [-1.915, 9.95, 9.454], [-1.915, 3.317, 9.454], [-0.0, 6.633, 9.454], [0.0, 0.0, 9.454], [1.915, 3.317, 9.454], [-3.84, 15.473, 10.281], [-7.648, 15.473, 10.282], [-1.908, 12.166, 10.286], [-5.746, 12.172, 10.279], [-0.013, 8.853, 10.274], [-3.839, 8.844, 10.28], [1.916, 5.518, 10.275], [-1.911, 5.531, 10.272], [3.844, 2.217, 10.278], [-0.004, 2.208, 10.272], [-1.936, 16.571, 11.837], [-5.743, 16.611, 11.846], [-0.006, 13.292, 11.848], [-3.816, 13.25, 11.847], [1.905, 9.934, 11.827], [-1.95, 9.962, 11.843], [3.82, 6.638, 11.827], [0.008, 6.644, 11.829], [-3.796, 19.902, 11.847], [1.919, 3.288, 11.834], [-3.847, 15.472, 12.606], [-7.644, 15.47, 12.605], [-1.904, 12.146, 12.62], [-5.753, 12.172, 12.605], [-0.017, 8.842, 12.61], [-3.839, 8.817, 12.609], [1.911, 5.528, 12.608], [-1.915, 5.529, 12.605], [3.842, 2.235, 12.606], [-0.02, 2.233, 12.599], [-5.751, 14.372, 13.378], [-3.818, 17.692, 13.473], [-3.85, 11.052, 13.506], [-1.929, 14.385, 13.474], [-1.928, 7.735, 13.41], [-0.008, 11.058, 13.404], [0.004, 4.424, 13.407], [1.922, 7.734, 13.47], [-7.644, 17.699, 13.508], [3.834, 4.422, 13.409], [2.313, 11.027, 15.927], [0.651, 8.607, 15.93], [4.773, 9.46, 15.935], [-0.099, 12.571, 15.898], [3.993, 13.45, 15.918], [-0.837, 16.537, 15.908], [-2.534, 14.072, 15.828], [1.562, 15.055, 15.807], [-3.188, 18.118, 15.832], [0.861, 18.963, 15.918], [-4.0, 22.07, 15.958], [-5.655, 19.607, 15.919], [-1.53, 20.47, 15.801], [-6.421, 23.595, 15.91], [-2.33, 24.505, 15.939], [4.38, 11.454, 17.685], [2.728, 9.015, 17.683], [1.085, 6.6, 17.686], [1.956, 13.035, 17.671], [0.304, 10.582, 17.686], [1.232, 16.95, 17.667], [-0.459, 14.545, 17.666], [-2.128, 12.128, 17.682], [-1.232, 18.561, 17.665], [-2.866, 16.098, 17.669], [-1.961, 22.48, 17.679], [-3.617, 20.059, 17.679], [-5.29, 17.641, 17.671], [-4.406, 24.066, 17.69], [-6.063, 21.622, 17.687], [2.357, 11.012, 19.488], [0.697, 8.58, 19.488], [4.782, 9.464, 19.488], [-0.069, 12.56, 19.488], [4.016, 13.444, 19.488], [-0.835, 16.54, 19.488], [-2.494, 14.107, 19.488], [1.591, 14.992, 19.488], [-3.26, 18.087, 19.488], [0.825, 18.972, 19.488], [-4.026, 22.068, 19.488], [-5.686, 19.635, 19.488], [-1.601, 20.52, 19.488], [-6.452, 23.615, 19.488], [-2.367, 24.5, 19.488], [4.399, 11.454, 21.451], [2.74, 9.022, 21.451], [1.08, 6.59, 21.451], [1.974, 13.002, 21.451], [0.314, 10.57, 21.451], [1.208, 16.982, 21.451], [-0.452, 14.55, 21.451], [-2.111, 12.117, 21.451], [-1.218, 18.53, 21.451], [-2.877, 16.097, 21.451], [-1.984, 22.51, 21.451], [-3.643, 20.078, 21.451], [-5.303, 17.645, 21.451], [-4.409, 24.058, 21.451], [-6.069, 21.625, 21.451]]}, "structure_relaxed_by_DFT": {"cell_angstrom": [[5.745, 3.317, 0.0], [-9.574, 16.584, 0.0], [0.0, 0.0, 26.951]], "elements": ["F", "F", "F", "F", "F", "F", "F", "F", "F", "F", "Ca", "Ca", "Ca", "Ca", "Ca", "Ca", "Ca", "Ca", "Ca", "Ca", "F", "F", "F", "F", "F", "F", "F", "F", "F", "F", "F", "F", "F", "F", "F", "F", "F", "F", "F", "F", "Ca", "Ca", "Ca", "Ca", "Ca", "Ca", "Ca", "Ca", "Ca", "Ca", "F", "F", "F", "F", "F", "F", "F", "F", "F", "F", "F", "F", "F", "F", "F", "F", "F", "F", "F", "F", "Ca", "Ca", "Ca", "Ca", "Ca", "Ca", "Ca", "Ca", "Ca", "Ca", "F", "F", "F", "F", "F", "F", "F", "F", "F", "F", "Pt", "Pt", "Pt", "Pt", "Pt", "Pt", "Pt", "Pt", "Pt", "Pt", "Pt", "Pt", "Pt", "Pt", "Pt", "Pt", "Pt", "Pt", "Pt", "Pt", "Pt", "Pt", "Pt", "Pt", "Pt", "Pt", "Pt", "Pt", "Pt", "Pt", "Pt", "Pt", "Pt", "Pt", "Pt", "Pt", "Pt", "Pt", "Pt", "Pt", "Pt", "Pt", "Pt", "Pt", "Pt", "Pt", "Pt", "Pt", "Pt", "Pt", "Pt", "Pt", "Pt", "Pt", "Pt", "Pt", "Pt", "Pt", "Pt", "Pt"], "positions_angstrom": [[-3.825, 15.478, 5.5], [-7.655, 15.478, 5.5], [-1.91, 12.162, 5.5], [-5.74, 12.162, 5.5], [0.004, 8.845, 5.5], [-3.825, 8.845, 5.5], [1.919, 5.528, 5.5], [-1.91, 5.528, 5.5], [-5.74, 18.795, 5.5], [0.004, 2.212, 5.5], [-5.743, 14.371, 6.313], [-3.828, 17.687, 6.313], [-3.828, 11.054, 6.313], [-1.914, 14.371, 6.313], [-1.914, 7.737, 6.313], [0.001, 11.054, 6.313], [0.001, 4.42, 6.313], [1.916, 7.737, 6.313], [-7.658, 17.687, 6.313], [3.831, 4.42, 6.313], [-7.657, 13.266, 7.116], [-5.742, 16.583, 7.116], [-5.742, 9.95, 7.116], [-3.827, 13.266, 7.116], [-3.827, 6.633, 7.116], [-1.912, 9.95, 7.116], [-1.912, 3.316, 7.116], [0.002, 6.633, 7.116], [-9.572, 16.583, 7.116], [1.917, 3.316, 7.116], [-5.744, 14.372, 8.659], [-3.829, 17.689, 8.659], [-3.829, 11.056, 8.659], [-1.914, 14.372, 8.659], [-1.914, 7.739, 8.659], [0.001, 11.056, 8.659], [0.001, 4.422, 8.659], [1.916, 7.739, 8.659], [-7.659, 17.689, 8.659], [3.83, 4.422, 8.659], [-7.66, 13.267, 9.454], [-5.745, 16.584, 9.454], [-5.745, 9.95, 9.454], [-3.83, 13.267, 9.454], [-3.83, 6.633, 9.454], [-1.915, 9.95, 9.454], [-1.915, 3.317, 9.454], [0.0, 6.633, 9.454], [0.0, 0.0, 9.454], [1.915, 3.317, 9.454], [-3.836, 15.474, 10.253], [-7.648, 15.472, 10.252], [-1.91, 12.166, 10.251], [-5.746, 12.171, 10.25], [-0.012, 8.852, 10.247], [-3.839, 8.845, 10.251], [1.916, 5.518, 10.248], [-1.913, 5.53, 10.245], [3.843, 2.214, 10.248], [-0.002, 2.206, 10.248], [-1.931, 16.571, 11.802], [-5.736, 16.606, 11.807], [-0.007, 13.295, 11.806], [-3.821, 13.256, 11.805], [1.904, 9.937, 11.79], [-1.949, 9.962, 11.801], [3.825, 6.637, 11.79], [0.01, 6.646, 11.79], [-3.794, 19.896, 11.806], [1.924, 3.285, 11.796], [-3.841, 15.473, 12.586], [-7.64, 15.472, 12.581], [-1.907, 12.152, 12.585], [-5.752, 12.17, 12.585], [-0.014, 8.844, 12.591], [-3.839, 8.825, 12.589], [1.918, 5.529, 12.586], [-1.912, 5.53, 12.584], [3.847, 2.233, 12.583], [-0.01, 2.229, 12.587], [-5.75, 14.372, 13.307], [-3.807, 17.691, 13.384], [-3.847, 11.066, 13.396], [-1.934, 14.374, 13.379], [-1.932, 7.733, 13.316], [-0.017, 11.07, 13.306], [0.014, 4.429, 13.308], [1.925, 7.737, 13.37], [-7.633, 17.683, 13.404], [3.841, 4.414, 13.313], [2.304, 11.018, 15.863], [0.642, 8.601, 15.873], [4.772, 9.45, 15.873], [-0.114, 12.557, 15.848], [3.984, 13.425, 15.866], [-0.848, 16.536, 15.849], [-2.57, 14.057, 15.776], [1.533, 15.039, 15.769], [-3.176, 18.136, 15.777], [0.852, 18.954, 15.859], [-3.998, 22.074, 15.898], [-5.647, 19.608, 15.862], [-1.529, 20.471, 15.756], [-6.414, 23.583, 15.844], [-2.328, 24.5, 15.868], [4.372, 11.442, 17.616], [2.725, 9.006, 17.604], [1.088, 6.592, 17.606], [1.942, 13.021, 17.601], [0.293, 10.573, 17.619], [1.213, 16.95, 17.611], [-0.479, 14.542, 17.594], [-2.142, 12.116, 17.61], [-1.22, 18.553, 17.609], [-2.873, 16.093, 17.594], [-1.953, 22.481, 17.605], [-3.608, 20.064, 17.61], [-5.276, 17.637, 17.598], [-4.4, 24.061, 17.618], [-6.059, 21.618, 17.618], [2.355, 11.007, 19.371], [0.696, 8.574, 19.371], [4.781, 9.459, 19.371], [-0.07, 12.554, 19.371], [4.015, 13.439, 19.371], [-0.836, 16.534, 19.371], [-2.496, 14.102, 19.371], [1.589, 14.987, 19.371], [-3.262, 18.082, 19.371], [0.823, 18.967, 19.371], [-4.028, 22.062, 19.371], [-5.687, 19.63, 19.371], [-1.602, 20.515, 19.371], [-6.453, 23.61, 19.371], [-2.368, 24.495, 19.371], [4.398, 11.449, 21.334], [2.738, 9.017, 21.334], [1.079, 6.584, 21.334], [1.972, 12.997, 21.334], [0.313, 10.564, 21.334], [1.206, 16.977, 21.334], [-0.453, 14.544, 21.334], [-2.113, 12.112, 21.334], [-1.219, 18.525, 21.334], [-2.879, 16.092, 21.334], [-1.985, 22.505, 21.334], [-3.645, 20.072, 21.334], [-5.304, 17.64, 21.334], [-4.411, 24.052, 21.334], [-6.07, 21.62, 21.334]]}, "run_times": ["search of a film's placings with PET-MAD (150 atoms): 78 s on 16 vCPUs (AMD EPYC).", "r²SCAN+rVV10 relaxation of a slab, 5 runs (60 to 150 atoms): 69 to 500 s each on 16 vCPUs (AMD EPYC, Intel Xeon).", "r²SCAN+rVV10 levels of a slab (150 atoms): 128 s on 16 vCPUs (AMD EPYC)."]}